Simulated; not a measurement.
{"formula": "MgZrNi", "space_group": "Cmcm", "property": "electric field gradients and quadrupole couplings", "method": {"name": "r²SCAN", "program": "our DFT code", "known_error": "In our tests on 74 crystals, 83 quadrupole couplings of various elements lay typically 10% from the measured ones, and within 25% four times in five, though small ones can be far off."}, "notes": ["The gradients are for atoms at rest. Vzz is the tensor's principal value of largest size. A coupling is the size of eQVzz/h, for the isotope's tabulated quadrupole moment Q (Stone, IAEA, INDC(NDS)-0833, 2021).", "The gradient at Ni is less sure than the known error says. In our repeats of gradients over 0.3 × 10²¹ V/m² that passed our other checks, our DFT code's and VASP's sizes differed by over a quarter at 17 of 48 sites of Ni and 12 of 44 of Ir, against 4% of all others."], "caution": "Some of these results are doubtful; see the notes after them.", "values": {"sites": {"Mg": {"Vzz_1e21_V_per_m2": -1.35, "asymmetry": 0.23, "Vzz_axis": "along b (towards a neighbouring Ni)", "isotope": "25Mg", "quadrupole_coupling_size_MHz": 6.48, "highest_NQR_line_MHz": 1.92}, "Zr": {"Vzz_1e21_V_per_m2": 3.34, "asymmetry": 0.56, "isotope": "91Zr", "quadrupole_coupling_size_MHz": 14.2, "highest_NQR_line_MHz": 4.05}, "Ni": {"Vzz_1e21_V_per_m2": 5.21, "asymmetry": 0.13, "isotope": "61Ni", "quadrupole_coupling_size_MHz": 20.4, "highest_NQR_line_MHz": 10.2}}}, "structure": {"cell": {"a": 3.276, "b": 16.929, "c": 4.007}, "sites": [["Mg", "4c", 0, 0.2019, 0.25], ["Zr", "4c", 0, 0.4186, 0.25], ["Ni", "4c", 0, 0.0455, 0.25]], "relaxed_in": "r²SCAN", "starting_structure": "a calculated one from the Alexandria database"}, "ground_state": {"method": "r²SCAN", "program": "our DFT code", "energy_above_hull_meV_per_atom": 9, "magnetic_order": "none"}, "notes_on_the_results": {"notes": ["At Zr and Ni, a coarser mesh of k-points may change the gradient by up to a quarter, or by 0.04 × 10²¹ V/m² where it is small.", "The remaining notes are on the crystal's structure and ground state.", "The crystal's relaxation began in space group P2_1/m with 6 atoms in the primitive cell, and ended within 0.03 Å of the higher symmetry of space group Cmcm."]}, "run_times": {"this_property": ["Our DFT code, r²SCAN single point with electric field gradients, 2 runs (6 atoms): 15 s (1,728 k-points) and 29 s (3,696 k-points) on 16 vCPUs (AMD EPYC)."]}}